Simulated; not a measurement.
{"material": "P6₃/mmc Ti₂AlC(0001) on R-3c InF₃(0001)", "family": "metals on semiconductors and insulators", "design": {"substrate": "InF3", "film": "Ti2AlC", "fit": 1}, "method": "One abrupt interface between two stoichiometric slabs in vacuum, at 0 K, with the film strained to the substrate. Indices are on the axes of each space group's standard setting. Each crystal was relaxed beforehand in r²SCAN+rVV10 in VASP. The learned potential PET-MAD ranked its faces and endings, and with D3 chose the arrangement, and but for magnetic metals and some other magnets set the film's thinning and inner displacements and each slab's far face, which DFT holds as they are. r²SCAN+rVV10 in our DFT code (PAW, 480 eV, dipole correction) relaxed up to 6 Å on each side of the interface, and the same atoms of each slab alone, for up to three pairs of endings. The values are those of the pair with the highest work of separation less the cost of its two cuts, which is the potential's less what the bare slabs gain in DFT. Band edges are those of the unstrained bulk crystals in HSE06, plus any spin–orbit shift from r²SCAN in VASP, lined up by the atoms' potentials in each slab's middle, and followed to the interface along any field there.", "check_against_measurements": {"summary": "The barriers were compared with published measurements on 249 pairs, whatever face was measured and with a pair's two barriers related by its measured gap, and were 0.45 eV off for electrons and 0.53 for holes (root mean square), with the largest misses on wide gaps. Their differences between two substrates under one metal beat predicting none, though for electrons only narrowly without the gaps of over 5 eV, but those between two metals on one substrate didn't: they were 0.44 eV off against 0.38, though 70% of those measured at 0.2 eV or more had the right sign. The works were compared with those of 62 pairs, mostly from liquid drops on ceramics or glass and then raised by 28% (the median by which the solid metals' calculated surface energies exceed their liquids' measured surface tensions), and were 0.76 J/m² too high on average, most of all on nitrides, SiC and diamond, and their differences were worse than predicting none (1.04 against 0.54 J/m²). The dipole is unchecked. Where two metals' barriers were calculated to differ by 0.65 eV or more, the measured difference was typically a third of that, so a ranking of metals is the calculation's, and may not hold in real contacts. The 25 electron barriers that were calculated at 0.6 eV or less, with 1.5 eV or more for holes, were 0.5 eV too low on average. About a fifth of the library was added after this comparison: most of its magnets, ordered alloys and semimetals, every crystal of over 24 atoms, and those with Pr, Nd or a noble gas. Eleven electron barriers with those metals, seven of them Cr's, were then 0.77 eV off, or 0.43 without Cr on BN, which was 2.2 eV too low. Three more were stopped unfinished.", "properties": {"electron barrier": {"bar": "missed, with an error in a change of substrate of 0.63 eV, against a bar of 0.40 and 1.31 for predicting no change", "least_change_taken_as_resolved": "0.65 eV"}, "hole barrier": {"bar": "missed, with an error in a change of substrate of 0.80 eV, against a bar of 0.40 and 1.71 for predicting no change", "least_change_taken_as_resolved": "0.8 eV"}}, "failed": {"a barrier's change between two metals on one substrate": "an error of 0.44 eV, against a bar of 0.40 and 0.38 for predicting no change", "work of separation": "an error in a change of 1.04 J/m², against a bar of 0.45 and 0.54 for predicting no change"}}, "known_limit": "Against measurements of liquid metals on crystals with a gap, this method's works of separation did worse than predicting no change. They are those of ideal, clean faces, and can be many times the measured ones, above all on diamond, SiC and nitrides. Our DFT code often warns that a k-mesh, which is shifted off Γ, lacks the crystal's symmetry. For 107 bulk crystals with that warning, the HSE06 gaps were within 0.1 eV of VASP's. Its effect on the slabs is untested.", "warnings": ["Nothing tests how far the two crystals would react in time, or whether this interface could be grown. Other faces, endings or oxygen contents can give very different values."], "caution": "Some of these results are doubtful; see the notes after them.", "substrate": {"formula": "InF3", "space_group": "R-3c", "lattice_lengths_A": [5.083, 5.083, 14.821], "face": "(0001)", "cells_in_the_ending": 2, "outer_planes_before_relaxing": "In, F₆ at 1.2 Å, In₂ at 2.5 Å", "on_the_relaxed_bare_face": "each element's outermost atom lies at a depth of 0.0 Å for F and 0.8 Å for In", "hse06_gap_eV": 6.44, "r2scan_rvv10_gap_without_spin_orbit_coupling_eV": 5.04, "spin_orbit_coupling_included": true, "bare_ionisation_energy_eV": 11.15, "bare_electron_affinity_eV": 4.71}, "film": {"formula": "Ti2AlC", "space_group": "P6_3/mmc", "lattice_lengths_A": [3.052, 3.052, 13.682], "face": "(0001)", "cells_in_the_ending": 1, "outer_planes_before_relaxing": "Ti, C at 1.1 Å, Ti at 2.3 Å", "on_the_relaxed_bare_face": "each element's outermost atom lies at a depth of 0.0 Å for Ti, 1.2 Å for C and 4.7 Å for Al", "note": "The lattice lengths are the unstrained crystal's, and the bare levels the strained film's.", "bare_work_function_eV": 4.72}, "fit": "6 cells of Ti₂AlC(0001) on 2 of InF₃(0001), with [1-100] along [11-20], in 44.7 Å² and 112 atoms; the film is strained by −3.9% and −3.9% in the plane and +2.0% along its normal", "values": {"electron_barrier_eV": 1.05, "hole_barrier_eV": 5.39, "work_of_separation_J_per_m2": 5.53, "shortest_distance_across_A": 2.1, "interface_dipole_eV": -1.04}, "standard_errors": {}, "definitions": {"electron_barrier_eV": "The substrate's conduction edge less the Fermi level.", "hole_barrier_eV": "The Fermi level less the substrate's valence edge.", "work_of_separation_J_per_m2": "The energy to part the interface into two relaxed slabs, with the film still strained.", "shortest_distance_across_A": "The shortest distance between an atom of the substrate and one of the film.", "interface_dipole_eV": "How far joining raises the film's levels against the substrate's, from where a common vacuum level puts them."}, "search": ["the learned potential PET-MAD, with D3's dispersion, relaxed 32 placings of 2 pairs of endings, and has a work of separation of 5.63 J/m² for this one", "InF₃(0001) is made neutral by a partly filled outer plane, and ends, before relaxing and in 2 cells of its face, in In, F₆ at 1.2 Å, In₂ at 2.5 Å", "Ti₂AlC ends, before relaxing and in one cell of its face, in Ti, C at 1.1 Å, Ti at 2.3 Å"], "other_endings": [], "bonding": "shortest distance across 2.10 Å (Ti–F, the film's atom first); contacts within 1.17 times their covalent radii and 0.7 Å of both atoms' shortest: Ti–F 40.2 per nm² at 2.10–2.12 Å", "structure": {"cell_A": [[-2.541, 4.402, 0.0], [-7.624, -4.402, 0.0], [0.0, 0.0, 46.08]], "symbols": "In F F F F F F In In F F F F F F In In F F F F F F In In F F F F F F In In F F F F F F In In F F F F F F In In F F F F F F In In F F F F F F In Al Ti C Ti Al Ti C Ti Al Ti C Ti Al Ti C Ti Al Ti C Ti Al Ti C Ti Al Ti C Ti Al Ti C Ti Al Ti C Ti Al Ti C Ti Al Ti C Ti Al Ti C Ti", "substrate_atoms": 64, "positions_from_the_learned_potential_A": [[-4.9, -2.67, 7.87], [-5.33, 1.79, 7.11], [-2.08, 1.09, 6.97], [-4.35, -0.77, 7.28], [-6.88, -2.54, 7.13], [-7.57, -0.06, 6.87], [-2.8, 3.58, 6.97], [-2.24, -0.78, 7.82], [-8.66, -1.65, 7.72], [-3.27, -0.03, 9.51], [-6.12, 1.4, 9.49], [-3.45, 3.02, 9.37], [-8.6, -0.09, 9.22], [-0.88, 1.47, 9.38], [-5.87, -1.54, 9.41], [-5.06, -0.01, 10.59], [-0.01, 0.02, 10.64], [-1.67, 0.04, 11.84], [-1.74, 2.93, 11.84], [-4.21, 1.43, 11.84], [-6.76, 0.04, 11.84], [-4.28, -1.47, 11.84], [-6.76, -2.97, 11.84], [-2.54, 1.47, 13.07], [-7.62, 1.47, 13.07], [-3.41, 2.9, 14.31], [-3.35, 0.0, 14.31], [-8.49, -2.9, 14.31], [-5.95, -1.5, 14.31], [-8.43, 0.0, 14.31], [-5.95, 1.5, 14.31], [-5.08, 2.93, 15.54], [-7.62, -1.47, 15.54], [-9.3, -1.43, 16.78], [-6.82, -2.93, 16.78], [-1.67, -0.04, 16.78], [-4.21, -1.43, 16.78], [-4.28, 1.47, 16.78], [-6.76, -0.04, 16.78], [-10.17, 0.0, 18.01], [-5.08, 0.0, 18.01], [-0.87, 1.43, 19.25], [-3.35, 2.93, 19.25], [-8.49, 0.04, 19.25], [-5.95, 1.43, 19.25], [-5.89, -1.47, 19.25], [-3.41, 0.04, 19.25], [-2.54, 1.47, 20.42], [-7.62, 1.46, 20.46], [-6.67, -2.86, 21.78], [-6.85, 0.01, 21.81], [-1.95, 2.91, 21.81], [-4.24, 1.38, 21.7], [-1.68, 0.2, 21.82], [-4.15, -1.58, 21.82], [-7.91, -1.73, 23.18], [-4.61, 3.03, 23.23], [-8.82, -0.05, 26.38], [-1.2, 1.4, 26.38], [-6.27, -1.52, 26.38], [-3.73, -0.05, 26.38], [-6.27, 1.42, 26.37], [-3.73, 2.88, 26.38], [-5.11, -0.15, 23.3], [-6.27, 1.41, 39.21], [-7.12, -0.06, 36.95], [-5.43, -0.06, 35.76], [-6.28, 1.41, 34.58], [-7.13, -0.05, 32.3], [-6.28, 1.41, 30.02], [-5.43, -0.06, 28.84], [-7.12, -0.05, 27.66], [-8.81, -0.06, 39.21], [-2.04, 2.88, 36.95], [-7.97, -1.52, 35.76], [-8.82, -0.05, 34.58], [-2.04, 2.88, 32.3], [-8.82, -0.05, 30.01], [-7.97, -1.52, 28.84], [-2.04, 2.88, 27.66], [-6.27, -1.52, 39.21], [-7.12, -2.99, 36.95], [-5.43, -2.99, 35.76], [-6.28, -1.52, 34.58], [-7.13, -2.99, 32.3], [-6.28, -1.52, 30.02], [-5.43, -2.99, 28.84], [-7.13, -2.99, 27.66], [-3.73, 2.88, 39.21], [-4.58, 1.41, 36.95], [-2.89, 1.41, 35.76], [-3.74, 2.88, 34.58], [-4.58, 1.42, 32.3], [-3.73, 2.88, 30.02], [-2.89, 1.41, 28.84], [-4.58, 1.42, 27.66], [-1.19, 1.41, 39.21], [-2.04, -0.06, 36.95], [-0.35, -0.06, 35.76], [-1.19, 1.41, 34.58], [-2.04, -0.05, 32.3], [-1.19, 1.41, 30.02], [-0.35, -0.06, 28.84], [-2.04, -0.05, 27.66], [-3.73, -0.06, 39.21], [-4.58, -1.52, 36.95], [-2.89, -1.52, 35.76], [-3.74, -0.05, 34.58], [-4.58, -1.52, 32.3], [-3.74, -0.05, 30.02], [-2.89, -1.52, 28.84], [-4.58, -1.52, 27.66]], "relaxed_positions_A": [[-4.9, -2.67, 7.87], [-5.33, 1.79, 7.11], [-2.08, 1.09, 6.97], [-4.35, -0.77, 7.28], [-6.88, -2.54, 7.13], [-7.57, -0.06, 6.87], [-2.8, 3.58, 6.97], [-2.24, -0.78, 7.82], [-8.66, -1.65, 7.72], [-3.27, -0.03, 9.51], [-6.12, 1.4, 9.49], [-3.45, 3.02, 9.37], [-8.6, -0.09, 9.22], [-0.88, 1.47, 9.38], [-5.87, -1.54, 9.41], [-5.06, -0.01, 10.59], [-0.01, 0.02, 10.64], [-1.67, 0.04, 11.84], [-1.74, 2.93, 11.84], [-4.21, 1.43, 11.84], [-6.76, 0.04, 11.84], [-4.28, -1.47, 11.84], [-6.76, -2.97, 11.84], [-2.54, 1.47, 13.07], [-7.62, 1.47, 13.07], [-3.41, 2.9, 14.31], [-3.35, 0.0, 14.31], [-8.49, -2.9, 14.31], [-5.95, -1.5, 14.31], [-8.43, 0.0, 14.31], [-5.95, 1.5, 14.31], [-5.08, 2.93, 15.54], [-7.62, -1.47, 15.54], [-9.3, -1.43, 16.78], [-6.82, -2.93, 16.78], [-1.67, -0.04, 16.78], [-4.21, -1.43, 16.78], [-4.28, 1.47, 16.78], [-6.76, -0.04, 16.78], [-10.17, 0.0, 18.01], [-5.08, 0.0, 18.01], [-0.87, 1.43, 19.25], [-3.35, 2.93, 19.25], [-8.49, 0.04, 19.25], [-5.95, 1.43, 19.25], [-5.89, -1.47, 19.25], [-3.41, 0.04, 19.25], [-2.55, 1.47, 20.44], [-7.62, 1.46, 20.51], [-6.74, -2.89, 21.73], [-6.84, -0.01, 21.8], [-1.93, 2.97, 21.77], [-4.24, 1.51, 21.7], [-1.73, 0.23, 21.85], [-4.21, -1.51, 21.73], [-7.83, -1.73, 23.23], [-3.79, 3.16, 23.36], [-8.81, -0.06, 26.47], [-1.19, 1.4, 26.47], [-6.26, -1.53, 26.47], [-3.71, -0.06, 26.47], [-6.27, 1.41, 26.46], [-3.72, 2.87, 26.49], [-4.97, -0.08, 23.22], [-6.26, 1.4, 39.28], [-7.11, -0.07, 37.01], [-5.42, -0.07, 35.82], [-6.26, 1.4, 34.64], [-7.11, -0.06, 32.36], [-6.27, 1.4, 30.09], [-5.42, -0.06, 28.89], [-7.11, -0.06, 27.73], [-8.8, -0.07, 39.28], [-2.03, 2.87, 37.01], [-7.96, -1.53, 35.82], [-8.81, -0.07, 34.64], [-2.03, 2.87, 32.36], [-8.81, -0.06, 30.09], [-7.96, -1.53, 28.89], [-2.03, 2.87, 27.73], [-6.26, -1.53, 39.28], [-7.11, -3.0, 37.01], [-5.42, -3.0, 35.82], [-6.26, -1.53, 34.64], [-7.11, -3.0, 32.36], [-6.27, -1.53, 30.09], [-5.42, -3.0, 28.89], [-7.11, -3.0, 27.73], [-3.72, 2.87, 39.28], [-4.57, 1.4, 37.01], [-2.88, 1.4, 35.82], [-3.72, 2.87, 34.64], [-4.57, 1.41, 32.36], [-3.72, 2.87, 30.09], [-2.88, 1.41, 28.89], [-4.57, 1.4, 27.73], [-1.18, 1.4, 39.28], [-2.03, -0.07, 37.01], [-0.34, -0.07, 35.82], [-1.18, 1.4, 34.64], [-2.03, -0.06, 32.36], [-1.18, 1.41, 30.09], [-0.34, -0.06, 28.89], [-2.03, -0.06, 27.74], [-3.72, -0.07, 39.28], [-4.57, -1.53, 37.01], [-2.88, -1.53, 35.82], [-3.72, -0.07, 34.64], [-4.57, -1.53, 32.36], [-3.73, -0.06, 30.09], [-2.88, -1.53, 28.89], [-4.57, -1.53, 27.73]], "largest_force_eV_per_A": 0.033}, "notes_on_the_results": {"warnings": ["InF₃'s bare levels, and so the dipole, are those of its partly filled plane, and may be far from a real surface's. So may the line-up, where the crystals hardly bond.", "The joined cell has rearranged, moving an atom of F in InF₃ by 2.3 Å, and another search could end elsewhere.", "The crystals have begun to react or mix, and the values include that. These atoms have lost at least half of their shortest bonds to their own crystal, and are bonded to the other: 6 F of InF₃ (from In to Ti).", "Alone, the slab of InF₃ has rearranged, moving an atom of In by 2.2 Å, much as in the joined cell. Its bare levels are that slab's, and the work is measured against it.", "The calculated cell of InF₃ differs in shape from its measured one by over 5%, so the fit and the strains may not be the real crystal's."]}, "run_times": ["structure search with the learned potential PET-MAD and D3 (112 atoms): 269 s on 16 vCPUs (AMD EPYC).", "r²SCAN+rVV10 potentials and edges of a bulk crystal in our DFT code (8 atoms): 10 s on 16 vCPUs (AMD EPYC).", "HSE06 band edges of a bulk crystal in our DFT code (8 atoms): 8 s on 16 vCPUs (Intel Xeon).", "r²SCAN+rVV10 relaxation of a slab in our DFT code, 3 runs (48 to 112 atoms): 38 to 196 s each on 16 vCPUs (AMD EPYC).", "r²SCAN+rVV10 single point of a slab in our DFT code, 3 runs (48 to 112 atoms): 37 to 209 s each on 16 vCPUs (AMD EPYC, Intel Xeon)."]}